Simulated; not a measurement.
{"formula": "Ag2GaBSe4", "space_group": "I-4", "property": "point defect", "of": {"defect": "Ga vacancy"}, "method": {"name": "r²SCAN supercell at one k-point, searched from several starting structures in PBEsol, corrected for its size, and set against HSE06's band edges", "program": "VASP 6.6.1, with our DFT code for the band edges and the permittivity, and pydefect 0.10.1 for the correction", "known_error": "This sort of defect wasn't checked systematically, but donors' levels deeper than 0.1 eV were 0.4 eV from measured ones on average, and anion vacancies' 0.6 eV; formation energies were 0.5 eV off for Schottky and Frenkel pairs, nearly all in halides, and a like calculation of neutral oxygen vacancies was 0.8 eV off."}, "notes": ["Charges from +3 to −3 were calculated, in a supercell of 48 atoms whose images lie 10.6 Å apart. There, at one mean-value k-point, away from Γ, VASP relaxed 35 defect structures with PBEsol, and then, with r²SCAN, the best at each charge that the defect held. A relaxation stops, often at its first step in the second functional, once it is predicted to gain under 4 meV more in the first or 8 meV in the second, and that gain is counted. One that runs out of steps may have up to 50 meV left. The size correction (after Kumagai and Oba) uses a static permittivity of 10.1 to 11.0 by axis.", "At a charge of −1 or above, the vacancy's holes can bond the anions around it in many ways. So further starting structures brought those anions together, or moved one towards the empty site. The most promising new structures, if any, were also relaxed in r²SCAN, and count where it finds them clearly lower. A still lower one isn't ruled out.", "The remaining notes are on the crystal's structure and ground state.", "r²SCAN puts Cu's and Ag's filled d levels too high, so such a compound's gap is typically 0.6 to 1.1 eV too narrow, and can close."], "values": {"host_band_gap_eV": 1.93, "stable_charges": null, "transition_levels": [{"charges": "+2/+1", "above_valence_band_eV": null, "below_conduction_band_eV": null}, {"charges": "+1/0", "above_valence_band_eV": null, "below_conduction_band_eV": null}, {"charges": "0/-1", "above_valence_band_eV": null, "below_conduction_band_eV": null}, {"charges": "-1/-3", "above_valence_band_eV": null, "below_conduction_band_eV": null}], "formation_energy_with_fermi_level_at_valence_band_top_eV": {"+3": 1.32, "+2": 1.18, "+1": null, "0": 1.47, "-1": null, "-2": 3.3, "-3": 4.21}, "formation_energy_with_fermi_level_in_mid_gap_eV": null, "growth_for_these_energies": {"favours_the_defect": "most", "chemical_potentials_from_elements_at_0_K_eV": {"Ga": -1.79}, "in_equilibrium_with": ["the phases into which the crystal would decompose, in its place", "solid BSe from our own calculations", "solid BSe₂ from the Materials Project", "solid Ag₉GaSe₆ from the Materials Project", "solid AgGaSe₂ from the Materials Project"]}, "unpaired_electrons": {"+2": 1, "+1": 0, "0": 1, "-1": 0, "-3": 0}}, "structure": {"cell": {"a": 5.883, "c": 10.154}, "sites": [["Ag", "2a", 0, 0, 0], ["Ag", "2c", 0, 0.5, 0.25], ["Ga", "2b", 0, 0, 0.5], ["B", "2d", 0, 0.5, 0.75], ["Se", "8g", 0.1935, 0.2786, 0.6366]], "relaxed_in": "r²SCAN", "starting_structure": "a calculated one from the Alexandria database"}, "ground_state": {"method": "r²SCAN", "program": "our DFT code", "energy_above_hull_meV_per_atom": 29, "magnetic_order": "none"}, "notes_on_the_results": {"notes": ["Aligned by the mean electrostatic potential, HSE06's valence-band top lies 0.39 eV below r²SCAN's, and its conduction-band bottom 0.23 eV above r²SCAN's, whose gap is 1.31 eV with the supercell's settings. Unless it is said below, a deep level stays put while those edges move, so its depth changes by that edge's shift.", "At a charge of −3, its 4 nearest Se (at first 2.43 Å away) move about 0.15 Å inwards. At a charge of −1, one Se atom nearby moves 1.3 Å towards the site, and then has 1 Se at 2.42 Å and 2 Ag at 2.56 Å. At a charge of 0, with one unpaired electron and 60% of the atoms' spin on two Se and one Ag, one Se atom nearby moves 1.4 Å towards the site, and then has 1 Se at 2.43 Å and 2 Ag at 2.58 to 2.61 Å. At a charge of +2, with one unpaired electron and 40% of the atoms' spin on one Se, one Se atom nearby moves 2.7 Å, into the empty site, and then has 3 Se at 2.39 to 2.85 Å.", "At a charge of +1 it or the atoms near it can rearrange, but the best such structure that was found misses being stable by 0.17 eV where it comes nearest: one Se atom nearby moves 3.1 Å, into the empty site, and then has 3 Se at 2.41 to 2.74 Å.", "These energies put the crystal 29 meV per atom above its competing phases of other formulas, which is within the functional's error, so it is taken as level with them, which narrows the chemical potentials' range or fixes them.", "The following capture's numbers are only for information, and aren't settled, since the energy of one of its two charges isn't. At a charge of −2 the defect can capture a hole from the valence-band top, which frees 0.97 eV. Its luminescence isn't settled, since with the atoms held the charge of −1 came out below its relaxed state, so these numbers are only for information. The relaxation is −0.29 eV within the cell, and −0.26 eV with the correction for its size, which would put the emission's peak at 1.23 eV. This capture is at the level (−1/−2), 0.97 eV above the valence-band top and 0.96 eV below the conduction-band bottom. That isn't among the levels above, since the state at a charge of −2 misses being stable by 0.03 eV where it comes nearest. In that state, with one unpaired electron and 35% of the atoms' spin on three Se and one Ag, its 4 nearest Se (at first 2.43 Å away) move about 0.15 Å inwards.", "The closed shell at a charge of +1 came out unstable beside a stable open one, from whose structure it wasn't started. So a lower form or spin of it may have been missed, and its energy and levels aren't settled. At a charge of −1 the search missed a lower structure, that of the next charge, so its energy and levels aren't settled. That charge may be the lowest in mid-gap, so the energy there isn't settled.", "These numbers aren't settled, and are only for information. The charges that came out stable are +2, 0, −1 and −3. With the Fermi level at the valence-band top, the formation energy came out at 1.50 eV at a charge of +1 and 2.33 eV at −1. Counted from the valence-band top, the runs put the level (+2/0) at 0.14 eV, the level (0/−1) at 0.86 eV and the level (−1/−3) at 0.94 eV. In mid-gap the formation energy came out at 1.31 eV.", "With the Fermi level less than 0.53 eV below the conduction-band bottom its energy is below zero, so it would form until it had pushed the Fermi level back.", "At a charge of +3, where it isn't stable, the last carriers may be the band's own, which only so small a cell holds near the defect. The size correction reaches 2.1 eV, so the energy at a charge of −3 is less sure. At a charge of +2 it has in effect become Se on Ga's site beside a vacancy of Se. No barrier to that change was calculated, so a plain vacancy may persist, with other levels. Only the nearest neighbours are listed, so longer bonds may be left out."]}, "run_times": {"this_property": ["Our DFT code, r²SCAN single point (8 atoms, 4×4×4 k-mesh): 5 s on 4 vCPUs (AMD EPYC 9R45).", "Our DFT code, HSE06 single point with band energies (8 atoms, 5×5×5 k-mesh, bands at 1 k-point): 82 s on 16 vCPUs (AMD EPYC).", "Our DFT code, r²SCAN single point with band energies (8 atoms, 5×5×5 k-mesh, bands at 4 k-points): 12 s on 4 vCPUs (AMD EPYC).", "Our DFT code, r²SCAN DFPT Γ-point phonons, permittivity and Born charges with their ground state (8 atoms, 128 k-points, 432-point k-mesh for the density and further k-points of its own for the field's response): 77 s on 16 vCPUs (AMD EPYC).", "pydefect, finite-size charge corrections, 42 runs: 2 to 3 s each on 4 vCPUs (AMD EPYC), summing to 1.7 min.", "Its runs, timed or not, include those on the perfect crystal, and any on an element, but not those behind its hull of competing phases."]}}